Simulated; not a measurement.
{"formula": "AgAlBr4", "space_group": "P-42c", "property": "spin–orbit splittings at the band edges", "method": {"name": "r²SCAN with spin–orbit coupling", "program": "dft", "known_error": "In our tests on 11 semiconductors with no atom heavier than tellurium, r²SCAN's split-off energies were typically 5% under the measured ones (in Carrier and Wei, arXiv:cond-mat/0403409), while its gaps are usually too narrow, and its spin splittings have had only one test against measurement (Sakano et al., arXiv:1205.3005)."}, "notes": ["The bands, and so the gap, were made self-consistent with spin–orbit coupling, with no atom moved.", "The remaining notes are on the crystal's structure and ground state.", "r²SCAN+rVV10 puts Cu's and Ag's filled d levels too high, so such a compound's gap is typically 1 to 2 eV too narrow, and can close."], "values": {"r²SCAN_gap_without_the_coupling_eV": 3.58, "r²SCAN_gap_with_the_coupling_eV": 3.56, "valence_top_at": "M", "conduction_bottom_at": "Γ", "valence_spin_splitting_meV": 0, "valence_spin_splitting_coefficient_α_eV_Å": "under 0.05", "conduction_spin_splitting_meV": 0, "conduction_spin_splitting_coefficient_α_eV_Å": "under 0.05"}, "structure": {"cell": {"a": 5.866, "c": 11.084}, "sites": [["Ag", "2e", 0, 0, 0], ["Al", "2b", 0.5, 0, 0.25], ["Br", "8n", 0.2482, 0.2842, 0.6342]], "relaxed_in": "r²SCAN+rVV10", "starting_structure": "a calculated one, made by putting other elements into a structure from the Materials Project or the Crystallography Open Database and relaxing it with the learned potential PET-OMat"}, "ground_state": {"method": "r²SCAN+rVV10", "program": "dft", "energy_above_hull_meV_per_atom": 0, "magnetic_order": "none"}, "notes_on_the_results": {"notes": ["Without the coupling, the valence edge at M has three levels within 138 meV. With it, the second pair of levels there lies 142 meV lower than the first, and the third 145 meV lower. The closest fit to one threefold level has a split-off energy of 4.0 meV. That doesn't count as a value, since the fit misses one of the levels by 3.8 meV.", "Without the coupling, the conduction edge isn't a threefold level that lies clear of the other bands, so it gets no split-off energy.", "Spins at the valence edge: the band's two branches lie within 1 meV of each other. Near M they have no splitting that is linear in k, or one with a coefficient under 0.05 eV Å. The fit gives about 0.022, which is too small to be resolved here.", "Spins at the conduction edge: the band's two branches lie within 1 meV of each other. Near Γ they have no splitting that is linear in k, or one with a coefficient under 0.05 eV Å. The fit gives about 0.022, which is too small to be resolved here."]}, "run_times": {"this_property": ["r²SCAN single point, 2 runs (12 atoms): 5 s (32 k-points) and 16 s (100 k-points) on 4 vCPUs.", "r²SCAN single point with band energies (12 atoms, 32 k-points, bands at 42 k-points): 6 s on 16 vCPUs (AMD EPYC).", "r²SCAN single point with band energies (12 atoms, 32 k-points, bands at 6 k-points): 15 s on 4 vCPUs (Intel Xeon Platinum 8488C).", "r²SCAN+SOC single point with band energies (12 atoms, 32 k-points, with a search for the band edges over many further k-points): 26 s on 16 vCPUs (AMD EPYC).", "Together these used 11 vCPU-minutes."]}}